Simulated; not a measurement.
{"step": "HCOOH* + Cl* → HCOO* + HCl*", "covered_by": "Cl*, 8 in the cell, or 7.2 a nm²", "face": "Mo(321)", "about": "Part of a network of reactions for the thermal atomic layer deposition of Mo on itself. The slab was cut from the crystal at rev-vdW-DF2's lattice (a = 3.149 Å), and is 8.2 Å thick, with its lowest 45% of atoms held. It has narrow (110) terraces, between close-packed steps. In rev-vdW-DF2's tests of this slab with Cl, CO and an adatom, a finer k-mesh than the energies' moved an energy of adsorption by up to 0.02 eV (0.9%), a wider cell (where the site was the same) by 0.010 eV (0.5%), and more held layers by 0.007 eV (0.4%), where the percentages are of those energies' mean size.", "method": "Plane-wave PAW DFT in our DFT code. rev-vdW-DF2 made the structures and vibrations, from starts that learned potentials proposed, and r²SCAN+rVV10, optB88-vdW and RPBE are single points on those structures. optB88-vdW is close kin to rev-vdW-DF2, so their agreement shows little. RPBE has no dispersion, so it binds large fragments too weakly, to the slab and to each other. A star marks what is adsorbed. Energies are electronic, with no zero-point energy unless they say so. PET-MAD ran with D3 dispersion. The slab is Mo66, with its lowest 30 atoms held, in a cell of 1.11 nm² by 25 Å, with a dipole correction. Its k-mesh is 2×2 shifted for structures and 3×3 for energies, which are extrapolated from a Gaussian smearing of 0.2 eV. Each energy had a search for lower electronic states. rev-vdW-DF2's also tested for a magnet, and the other methods have spin only where it found one. In a bond or a structure the slab's atoms are marked (s) and the layer's (l), and z is from the slab's highest atom under the layer alone. Atoms count as bonded within 1.22 times the sum of their covalent radii plus 0.1 Å, and hollows of different stacking aren't told apart. Wavenumbers are with the slab held still, so by the reduced mass the stretch of a bond to one of its atoms is too low, by up to about half where that atom is much the lighter. The layer is held still too, so the stretch of a heavy atom's bond to one of its light atoms can be several times too low. The layer's copies are spectators, and whatever the equation names is added to them. Every structure has that same count, which stay whole on the slab but are arranged anew, and its energy is taken against the layer alone, as its own search arranged it, which needn't be the lowest way. What is added can squeeze the spectators into the rest of a small cell, which can cost more than on a wide face at this coverage. Only a metal atom that is added, bare or in a complex, may bond to spectators, and not if one of its ligands is their like. Any other bond to one counts as another species, and so as another step. Whether such a layer would form, or last at a process's temperature, isn't tested here. Each reactant and product is at its lowest found, in a cell of its own with the whole layer.", "the_layer_alone_in_rev-vdW-DF2": {"copies_by_their_bonds": {"Cl to 2 Mo": 5, "Cl to 3 Mo": 3}}, "search": "The learned potential PET-MAD began 18 scans and 40 guesses with the bonds half made, tried tops in 96 further arrangements of the spectators, and refined the lowest. A further search put DFT's top on the clean face among the spectators. DFT tried only the lowest few paths, and a lower one may exist. Moves between sites, of the spectators too, are taken to be faster than the step.", "known_errors": ["Against 15 barriers of small molecules on Ru, Rh, Ir and NiAl, derived from measurements (three are those of functionals that match molecular beams, one of them RPBE), the mean absolute error was 0.41 eV (46% of the mean size) in rev-vdW-DF2, 0.50 (55%) in r²SCAN+rVV10, 0.35 (39%) in optB88-vdW and 0.16 (18%) in RPBE. On average rev-vdW-DF2 put the 7 from the gas 0.56 eV (77%) too low, the 5 splittings on the surface 0.29 eV (31%) too low and the 3 recombinations 0.28 eV (22%) too high. In rev-vdW-DF2, 29 differences between them of over 0.2 eV (0.87 on average) were 58% off, and 86% had the right sign. So rev-vdW-DF2 missed our pass mark (0.2 eV and 25%, with differences under 50% off and 85% right in sign). RPBE met it. Trends between faces are barely tested. No measured case had a halogen, a precursor or a large ligand, or was on Mo or a silicide.", "That check is of clean faces. Among spectators only two values were checked, water's binding among O on Ru and CO's barrier to burning among O on Rh (with 0.44 of a layer, against the measured 0.5), and the mean absolute error was 0.18 eV (20% of the mean size) in rev-vdW-DF2, 0.33 (37%) in r²SCAN+rVV10, 0.18 (21%) in optB88-vdW and 0.27 (30%) in RPBE. These are too few for a pass.", "A lower arrangement may exist. A fragment that is no step's reactant has seldom had such a start.", "Of 161 random states and tops on covered faces, a search twice as long from another seed found one lower by over 0.1 eV for 29 (18%), by 1.12 eV at most, and only a higher one for 25. It found one for 1 of the 2 that had none.", "In 14 random cases with no spin in the narrower cells, VASP's r²SCAN+rVV10 gave the saddles' heights over their two ends within 0.008 eV of this program's on average (1.0% of their mean size), and 0.04 eV at worst."], "outcome": "The top is a saddle that was converged on DFT's forces, with a negative curvature along its mode. DFT relaxations from its two sides gave the structures before and after it. Those could stop at 0.05 eV/Å, so either may be a shelf and no true minimum.", "top_above_the_reactants_eV": {"covered": {"rev-vdW-DF2": 1.77, "r²SCAN+rVV10": 2.03, "optB88-vdW": 1.74, "RPBE": 1.59, "range": "0.44 eV, 25% of their mean size (0.29 eV without RPBE)"}, "clean": {"rev-vdW-DF2": 1.49, "r²SCAN+rVV10": 1.68, "optB88-vdW": 1.47, "RPBE": 1.64}}, "top_above_the_products_eV": {"covered": {"rev-vdW-DF2": 0.53, "r²SCAN+rVV10": 0.54, "optB88-vdW": 0.62, "RPBE": 0.98, "range": "0.45 eV, 67% of their mean size (0.09 eV without RPBE)"}, "clean": {"rev-vdW-DF2": 0.12, "r²SCAN+rVV10": 0.16, "optB88-vdW": 0.14, "RPBE": 0.33}}, "reaction_energy_eV": {"covered": {"rev-vdW-DF2": 1.23, "r²SCAN+rVV10": 1.5, "optB88-vdW": 1.12, "RPBE": 0.62, "range": "0.88 eV, 79% of their mean size (0.38 eV without RPBE)", "signs": "agree"}, "clean": {"rev-vdW-DF2": 1.37, "r²SCAN+rVV10": 1.51, "optB88-vdW": 1.32, "RPBE": 1.31}}, "rise_of_the_top_from_the_clean_face_eV": {"rev-vdW-DF2": 1.74, "r²SCAN+rVV10": 1.82, "optB88-vdW": 1.81, "RPBE": 2.39, "range": "0.65 eV, 34% of their mean size (0.08 eV without RPBE)", "signs": "agree"}, "rates": {"about": "By transition-state theory, at kT/h over the highest in free energy of the top and the two sides, with no tunnelling, diffusion or count of equivalent paths. Where two fragments meet, a constant is per site, and is to be multiplied by both coverages. The adsorbate's atoms vibrate harmonically on a rigid slab, with imaginary modes and those under 50 cm⁻¹ raised to that, which understates the entropy of what is loosely bound. They leave out the layer's own vibrations and the entropy of its arrangements.", "°C": [200, 300, 400], "forward": {"rev-vdW-DF2_zero_point_change_to_the_top_eV": -0.11, "rev-vdW-DF2_prefactor_over_the_top_at_300_°C_per_s": "2.9e+13", "log10_rate_constant_per_s": {"rev-vdW-DF2": [-4.3, -1.1, 1.1], "r²SCAN+rVV10": [-7.1, -3.5, -0.9], "optB88-vdW": [-4.0, -0.9, 1.3], "RPBE": [-2.4, 0.4, 2.4], "range": [4.7, 3.9, 3.3], "range_without_RPBE": [3.1, 2.6, 2.2]}}, "backward": {"rev-vdW-DF2_zero_point_change_to_the_top_eV": -0.03, "rev-vdW-DF2_prefactor_over_the_top_at_300_°C_per_s": "1.6e+11", "log10_rate_constant_per_s": {"rev-vdW-DF2": [5.9, 6.8, 7.4], "r²SCAN+rVV10": [5.9, 6.8, 7.4], "optB88-vdW": [5.0, 6.0, 6.7], "RPBE": [1.2, 2.9, 4.1], "range": [4.7, 3.9, 3.3], "range_without_RPBE": [0.9, 0.8, 0.7]}}}, "in_rev-vdW-DF2": {"apart": {"HCOOH*": "O to 3 Mo; C to 3 Mo; O to 1 Mo", "Cl*": "Cl to 2 Mo", "HCl*": "it lies clear of the slab", "HCOO*": "O to 1 Mo (×2)"}, "along_the_path": {"before": {"eV_against_the_top_on_the_structures_mesh": -0.06, "parting_O4–H5_Å": 1.05, "forming_H5–Cl6_Å": 1.85, "bonded": "O to 1 Mo (×2); Cl to 1 Mo"}, "top": {"eV_against_the_top_on_the_structures_mesh": 0.0, "parting_O4–H5_Å": 1.3, "forming_H5–Cl6_Å": 1.48, "bonded": "O to 1 Mo (×2); Cl to 1 Mo"}, "after": {"eV_against_the_top_on_the_structures_mesh": -0.01, "parting_O4–H5_Å": 1.53, "forming_H5–Cl6_Å": 1.37, "bonded": "O to 1 Mo (×2); Cl to 1 Mo"}}, "at_the_top": {"bonds_to_the_slab_Å": {"O1–Mo(s)": [2.19], "O4–Mo(s)": [2.22], "Cl6–Mo(s)": [2.62]}, "own_bonds_Å": {"O1–C2": 1.24, "C2–H3": 1.1, "C2–O4": 1.3, "H5–Cl6": 1.48}, "bader_charge_e": -0.67, "bader_charges_e": {"O1": -1.16, "C2": 1.56, "H3": 0.1, "O4": -1.17, "H5": 0.49, "Cl6": -0.51}, "work_function_eV": {"the_layer_alone": 5.08, "with_it": 4.36}, "wavenumbers_cm-1": "218i 87 97 119 148 195 269 299 307 597 774 838 952 1178 1288 1337 1574 2998", "to_the_nearest_spectators_Å": ["O1–Cl(l) 2.99", "O4–Cl(l) 3.20", "Cl6–Cl(l) 3.28"], "structure_Å": "O1 0.00 0.00 2.04; C2 -0.75 0.78 2.65; H3 -0.86 0.71 3.75; O4 -1.44 1.69 2.04; H5 -1.90 2.83 2.49; Cl6 -2.38 4.23 2.40; Mo(s) 0.61 0.05 -0.07; Mo(s) -1.20 2.08 -0.13; Mo(s) -3.15 3.81 -0.07; Cl(l) 2.74 0.57 0.99; Cl(l) 0.86 3.55 0.80; Cl(l) -5.43 3.54 1.42"}}, "notes": ["HCl* is bound differently on the clean face (Cl to 2 Mo), so the two faces' values are of unlike states."], "doubts": ["Some of these results are doubtful; see the notes after them."], "notes_on_the_results": {"doubts": ["In rev-vdW-DF2 3 of 4 starts of HCl* on the clean face didn't stay as they were. The lowest of those became Cl* + H*, 2.75 eV below the given state, which may be short-lived."]}, "run_times": ["a search for a fragment's layers with the learned potential PET-MAD (84 atoms): 1,745 s on 16 vCPUs (AMD EPYC).", "anneals by molecular dynamics, and relaxations with a learned potential, and not DFT (74 atoms): 164 s on one shared H100.", "relaxations with a learned potential, and not DFT (74 atoms): 1 s on one shared H100.", "rev-vdW-DF2 relaxation of a slab in our DFT code, 5 runs (74 atoms): 88 to 136 s each on 16 vCPUs (AMD EPYC, Intel Xeon).", "rev-vdW-DF2 single point on a slab in our DFT code, with a search for lower electronic states, 3 runs (74 to 80 atoms): 23 to 435 s each on 16 vCPUs (AMD EPYC).", "a search for a fragment's poses with the learned potential PET-MAD (71 atoms): 361 s on 16 vCPUs (Intel Xeon).", "a search for a step's saddles with the learned potential PET-MAD, 3 runs (72 to 80 atoms): 1,150 to 1,285 s each on 16 vCPUs (AMD EPYC, Intel Xeon).", "a search for a fragment's poses among spectators with the learned potential PET-MAD (79 atoms): 472 s on 16 vCPUs (AMD EPYC).", "rev-vdW-DF2 search for a saddle and its ends in our DFT code, with the learned potential PET-MAD choosing the steps, 3 runs (80 atoms): 605 to 1,077 s each on 16 vCPUs (AMD EPYC, Intel Xeon).", "r²SCAN+rVV10 single point on a slab in our DFT code, with a search for lower electronic states, 2 runs (74 to 80 atoms): 201 to 731 s each on 16 vCPUs (AMD EPYC).", "optB88-vdW single point on a slab in our DFT code, with a search for lower electronic states, 2 runs (74 to 80 atoms): 78 to 118 s each on 16 vCPUs (AMD EPYC, Intel Xeon).", "RPBE single point on a slab in our DFT code, with a search for lower electronic states, 2 runs (74 to 80 atoms): 45 to 65 s each on 16 vCPUs (AMD EPYC).", "rev-vdW-DF2 force constants of an adsorbate by finite differences in our DFT code (80 atoms): 1,660 s on 16 vCPUs (Intel Xeon)."]}